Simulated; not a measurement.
{"formula": "C9H11FN2O3", "space_group": "P-1", "property": "effective masses", "method": {"name": "r²SCAN+rVV10 without spin–orbit coupling or phonons, as the bare bands' conductivity masses, averaged over each edge's carriers at 300 K", "program": "The DFT code and BoltzTraP2 26.3.1"}, "notes": ["A carrier's mass is the harmonic mean over directions.", "The distance to the next band is the least at one k-point, among the states within 0.1 eV of the edge.", "A density-of-states mass gives the effective density of states at 300 K, and can lie under the conductivity mass where a band isn't parabolic.", "Values are capped at 50 mₑ. A heavier mass is only rough, and the interpolation's noise can make it far too light.", "Coordinates of k are in the reciprocal axes of the conventional cell.", "The remaining notes are on the crystal's structure and ground state.", "In a crystal of molecules, the gap in r²SCAN+rVV10 was typically 35 to 45% narrower than by G₀W₀ in our tests."], "caution": "Some of these results are doubtful; see the notes after them.", "structure": {"cell": {"a": 5.356, "b": 9.245, "c": 9.813, "alpha": 102.57, "beta": 99.07, "gamma": 105.8}, "sites": [["C", "2i", 0.0461, 0.428, 0.1858], ["C", "2i", 0.1473, 0.3438, 0.671], ["C", "2i", 0.1681, 0.5106, 0.3212], ["C", "2i", 0.171, 0.844, 0.6216], ["C", "2i", 0.1808, 0.5449, 0.8923], ["C", "2i", 0.2287, 0.7047, 0.5405], ["C", "2i", 0.2716, 0.0324, 0.864], ["C", "2i", 0.3832, 0.9334, 0.76], ["C", "2i", 0.3712, 0.9641, 0.2735], ["H", "2i", -0.0273, 0.8011, 0.6426], ["H", "2i", 0.1014, 0.9606, 0.8934], ["H", "2i", 0.148, 0.9206, 0.5531], ["H", "2i", 0.2066, 0.1156, 0.8156], ["H", "2i", 0.2194, 0.8989, 0.1751], ["H", "2i", 0.3402, 0.4929, 0.3803], ["H", "2i", 0.285, 0.0333, 0.346], ["H", "2i", 0.4175, 0.4055, 0.8636], ["H", "2i", 0.4246, 0.0996, 0.9612], ["H", "2i", 0.4278, 0.8795, 0.3238], ["H", "2i", 0.4408, 0.8483, 0.8092], ["O", "2i", 0.2442, 0.2515, 0.6103], ["O", "2i", 0.296, 0.6147, 0.0174], ["O", "2i", 0.3933, 0.6517, 0.5908], ["N", "2i", 0.0799, 0.6257, 0.3945], ["N", "2i", 0.2568, 0.4294, 0.8119], ["F", "2i", 0.1362, 0.3199, 0.1148]], "relaxed_in": "r²SCAN+rVV10", "starting_structure": "a measured one from the Crystallography Open Database"}, "values": {"electron_mass_mₑ": 2.6, "electron_masses_by_direction_mₑ": {"at 14° from c": 0.95, "at 5° from a": 10, "normal to the ac plane": "over 50"}, "electron_density_of_states_mass_mₑ": 6.0, "effective_density_of_conduction_states_at_300_K_per_cm3": 3.7e+20, "conduction_bottom_at": "zone-boundary point k = (0, 0.5, 0)", "distance_to_the_next_conduction_band_eV": 0.34, "hole_mass_mₑ": 11, "hole_masses_by_direction_mₑ": {"at 8° from a": 4.7, "at 2° from c": 18, "normal to the ac plane": "over 50"}, "hole_density_of_states_mass_mₑ": 9.8, "effective_density_of_valence_states_at_300_K_per_cm3": 7.7e+20, "valence_top_at": "Γ", "distance_to_the_next_valence_band_eV": 0.17}, "ground_state": {"method": "r²SCAN+rVV10", "program": "dft", "energy_above_hull_meV_per_atom": 223, "magnetic_order": "none"}, "notes_on_the_results": {"notes": ["The conduction band comes within 0.02 eV of its bottom at Γ too.", "Electrons, whose edge lies at the zone-boundary point k = (0, 0.5, 0): 0.95 mₑ at 14° from c, 10.1 at 5° from a and 210 normal to the ac plane, with a harmonic mean of 2.59. Their band comes within 0.02 eV of that edge at Γ, where the gap counts as direct. Their density-of-states mass, with all bands and valleys, is 6.04 mₑ. At the edge's own wavevector, the next band lies 0.68 eV higher. Among the states within 0.1 eV of the edge, that vertical distance falls to about 0.34 eV.", "Holes, whose edge lies at Γ: 4.71 mₑ at 8° from a, 17.8 at 2° from c and 520 normal to the ac plane, with a harmonic mean of 11.1. Their density-of-states mass, with all bands and valleys, is 9.80 mₑ. At the edge's own wavevector, the next band lies 0.28 eV lower. Among the states within 0.1 eV of the edge, that vertical distance falls to about 0.17 eV.", "The remaining notes are on the crystal's structure and ground state.", "Its volume ends 5% smaller than in the measured structure from which it began. The calculation leaves out thermal and zero-point expansion."], "on_the_method": {"known_error": "We have no test on crystals of molecules or on bands as narrow as its holes', whose masses depend strongly on the functional, and whose real carriers often hop as small polarons."}}, "run_times": {"this_property": ["r²SCAN+rVV10 single point with band energies, 6 runs (52 atoms, 24 k-points): from 9 s (bands at 1 k-point) to 80 s (bands at 320 k-points) on 16 vCPUs (Intel Xeon), summing to 4.2 min.", "BoltzTraP2, band interpolation and Boltzmann transport (52 atoms, 4 bands, 589 irreducible k-points): 6 s on 4 vCPUs (AMD EPYC).", "Together these used 67 vCPU-minutes."]}}